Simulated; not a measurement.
{"formula": "KHC3O2", "space_group": "P2_1/c", "property": "Bader charges", "method": {"name": "r²SCAN, with Bader's analysis of the density", "program": "our DFT code", "known_error": "In our tests on over 100 crystals, our DFT code's and VASP's mean charges of an element differed by 0.01 e in the median, and by about 0.3 e at most, in perchlorates, where our DFT code's match a calculation with all the electrons."}, "notes": ["Sites are numbered by element in the order of the structure's list, and are given only where an element's atoms differ by 0.05 e or more.", "A Bader charge is not an oxidation state: in a salt it's usually smaller, and in an alloy it also counts how the atoms share the space.", "Our own script averages the atoms' charges, and gives any maximum of the density on a bond between two like atoms of a non-metal or metalloid to those atoms.", "The remaining notes are on the crystal's structure and ground state.", "The gap in r²SCAN is typically 20 to 30% too narrow, by our tests."], "values": {"mean_charges_e": {"K": 0.88, "H": 0.04, "C": 0.53, "O": -1.25}, "charges_of_unlike_sites_e": {"C1": 0.84, "C2": -0.11, "C3": 0.86}, "mean_basin_volumes_Å3": {"K": 20.0, "H": 6.8, "C": 8.8, "O": 17.7}}, "structure": {"cell": {"a": 3.93, "b": 11.183, "c": 8.36, "beta": 103.4}, "sites": [["K", "4e", 0.2435, 0.1642, 0.46], ["H", "4e", 0.3204, 0.6546, 0.6852], ["C", "4e", 0.3001, 0.6055, 0.4348], ["C", "4e", 0.4025, 0.5894, 0.6053], ["C", "4e", 0.4057, 0.5103, 0.3226], ["O", "4e", 0.1316, 0.6951, 0.367], ["O", "4e", 0.3172, 0.5278, 0.17]], "relaxed_in": "r²SCAN", "starting_structure": "a measured one from the Crystallography Open Database"}, "ground_state": {"method": "r²SCAN", "program": "our DFT code", "energy_above_hull_meV_per_atom": 223, "magnetic_order": "none"}, "run_times": {"this_property": ["Our DFT code, r²SCAN single point with Bader charges (28 atoms, 120 k-points): 13 s on 16 vCPUs (AMD EPYC)."]}}